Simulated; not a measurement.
{"material": "amorphous W₇₃Ni₂₇", "nominal_atomic_percent": {"Ni": 27.0, "W": 73.0}, "how_its_cells_were_made": "The learned potential PET-MAD-S 1.6 cooled 6 melts of about 100 atoms (starting temperature 2600 to 2800 K) at 20 to 22 K/ps, with its pressure corrected to DFT's, to 45% of their starting temperature, and then to 300 K in a few ps. VASP, in r²SCAN at one k-point, without spin, then relaxed each glass's atoms and volume at 0 K. So fast a quench leaves more disorder than a real glass has, and the composition may really crystallise or unmix.", "cell": "Number 4 of 5. One cell's values scatter about the glass's.", "atoms_in_the_cell": {"Ni": 27, "W": 73}, "structure": {"method": "A learned potential's quench, relaxed in r²SCAN by VASP.", "cubic_cell_side_angstrom": 11.383, "positions_angstrom": {"Ni": [[10.16, 1.6, 2.69], [4.87, 2.88, 10.73], [7.23, 9.91, 8.03], [4.29, 10.95, 2.0], [4.77, 10.89, 7.66], [1.41, 1.18, 10.64], [5.67, 0.86, 9.55], [11.06, 5.34, 4.08], [1.67, 6.9, 3.49], [2.55, 3.34, 11.06], [2.53, 7.03, 1.19], [7.08, 7.43, 8.08], [4.89, 7.71, 1.3], [8.72, 9.25, 3.49], [9.61, 1.74, 6.58], [6.7, 6.49, 5.65], [8.68, 6.35, 0.69], [11.01, 5.63, 8.36], [3.45, 4.44, 9.25], [6.46, 6.07, 1.87], [3.34, 3.1, 3.85], [3.54, 9.3, 0.22], [6.12, 10.13, 0.24], [6.63, 11.06, 5.86], [1.88, 10.9, 1.32], [1.0, 8.78, 2.25], [10.27, 9.8, 5.33]], "W": [[5.93, 7.94, 3.73], [4.2, 5.89, 3.1], [7.46, 2.81, 9.72], [0.62, 7.02, 6.09], [2.3, 2.66, 6.25], [6.47, 10.56, 3.21], [2.49, 11.28, 6.62], [6.33, 7.14, 10.79], [7.99, 0.04, 10.2], [10.97, 10.63, 3.06], [8.42, 5.8, 9.3], [7.66, 2.2, 2.79], [10.0, 8.71, 1.24], [4.18, 5.31, 0.27], [8.25, 8.78, 10.2], [3.45, 7.28, 9.96], [8.6, 6.49, 3.46], [10.05, 4.39, 10.74], [4.29, 10.29, 4.87], [3.08, 8.64, 7.38], [0.53, 0.96, 8.0], [5.23, 9.19, 9.44], [5.18, 1.41, 3.5], [7.37, 8.41, 1.56], [0.74, 2.85, 3.58], [0.07, 4.01, 6.34], [9.36, 5.97, 6.12], [10.74, 7.87, 3.9], [2.28, 10.28, 9.39], [8.72, 0.28, 4.52], [5.07, 3.58, 2.01], [2.49, 0.64, 3.92], [1.56, 9.34, 4.79], [9.43, 10.89, 7.49], [3.63, 7.24, 5.28], [0.44, 9.76, 7.18], [1.14, 8.63, 11.26], [8.44, 11.03, 1.56], [1.29, 5.6, 10.6], [7.21, 4.52, 7.07], [8.92, 2.06, 0.51], [7.19, 4.27, 0.43], [7.02, 2.47, 5.49], [8.1, 8.61, 5.75], [10.68, 9.99, 9.72], [4.82, 6.32, 7.58], [4.67, 4.47, 5.61], [0.08, 0.85, 5.19], [5.84, 5.04, 9.56], [6.85, 4.59, 3.87], [10.17, 1.6, 9.72], [2.06, 4.95, 4.85], [4.64, 1.48, 6.06], [2.07, 4.58, 1.98], [9.69, 8.01, 7.8], [2.25, 5.56, 7.54], [6.08, 1.27, 0.81], [3.36, 8.82, 2.87], [11.32, 6.35, 1.56], [5.63, 8.77, 6.51], [0.88, 3.38, 9.07], [2.95, 1.84, 1.59], [10.97, 0.13, 0.51], [3.12, 1.72, 8.73], [9.45, 3.6, 7.99], [1.01, 7.73, 8.78], [10.4, 7.18, 10.38], [3.84, 0.25, 10.95], [0.26, 2.95, 0.73], [9.6, 4.27, 2.14], [7.39, 1.15, 7.74], [9.44, 3.35, 4.63], [5.22, 3.13, 7.95]]}}, "density": {"method": "The volume that VASP's r²SCAN gave after the learned potential's quench.", "known_error": "Against 31 measured amorphous metals it was 3% high on average, and its root-mean-square error in a change was 9%.", "g_per_cm3": 16.9}, "resistivity": {"method": "Calculated by the Kubo–Greenwood formula, in r²SCAN without spin, by our plane-wave PAW DFT code, at 500 eV on a shifted 3×3×3 mesh. The formula's delta function is broadened to a half-width of 0.1 eV at 1/e of its height. The conductivity is averaged over the axes. The structure is VASP's relaxed one, with no thermal motion, so the temperature enters only by the Fermi function. Spin–orbit coupling, localisation beyond the cell, and a real sample's impurities, voids and surfaces are left out.", "known_error": "It narrowly missed our bar on 93 measured amorphous metals with under 40% of Mn, Fe and Co. It was about 10% low on average, and the root-mean-square error of the logarithm was 26% (32% among films), against 53% for one constant. By a split made afterwards, the 71 that are based on transition metals give 21% against 28%, with 83% of clearly different pairs in the right order, where our bar is 85%. All ten that measure over 300 µΩ cm came out at 0.4 to 0.7 of that. Only one of the 93 held nitrogen, and none was a boride or phosphide of an early transition metal.", "cautions": ["Some of these results are doubtful; see the notes after them."], "at_300_k_microohm_cm": 137.0, "at_other_broadenings_microohm_cm": {"0.05 eV": 144.0, "0.2 eV": 133.0, "0.4 eV": 130.0}, "notes_on_the_results": {"cautions": ["In this cell, the program found no broadening at which the conductivity is level at 300 K.", "Among the checked alloys that were calculated at 100 to 200 µΩ cm, one constant did as well as this method (22%), so a small difference from another such alloy may not be real."]}}, "density_of_states": {"method": "Our sums over the same levels, in r²SCAN without spin, by our plane-wave PAW DFT code, each broadened by exp(−x²/s²) with s = 0.15 eV, and counting both spins.", "known_error": "It wasn't checked against measurements. A measured Sommerfeld coefficient is larger than the bare one, by the electrons' coupling to vibrations and spins.", "at_the_fermi_level_per_ev_and_atom": 0.75}, "run_times": ["r²SCAN ground state and Kubo–Greenwood sums in our DFT code (100 atoms): 297 s on 16 vCPUs (AMD EPYC)."]}